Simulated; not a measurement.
{"formula": "Pr2Sn2O7", "space_group": "Fd-3m", "property": "electric field gradients and quadrupole couplings", "method": {"name": "r²SCAN", "program": "our DFT code", "known_error": "In our tests on 74 crystals, 83 quadrupole couplings of various elements lay typically 10% from the measured ones, and within 25% four times in five, though small ones can be far off."}, "notes": ["The gradients are for atoms at rest. Vzz is the tensor's principal value of largest size. A coupling is the size of eQVzz/h, for the isotope's tabulated quadrupole moment Q (Stone, IAEA, INDC(NDS)-0833, 2021). A site's number counts its element's sites in the structure's order.", "Spin–orbit coupling is left out, which can move the gradients at and beside Sn. In our tests it moved some heavy elements' by next to nothing, and Bi's in Bi₂Se₃ by over half.", "Any hyperfine field from the 4f moments of Pr is left out.", "The remaining notes are on the crystal's structure and ground state.", "Pr is calculated as trivalent, with its 4f electrons held in the core, so their moment and levels are left out. Its PAW file is pslibrary's, regenerated with an added f projector that was set by agreement with VASP.", "Pr's filled 4f level can really lie above the anions' bands, and narrow the gap greatly.", "The gap in r²SCAN is usually too narrow, unless a real 4f level lies inside it.", "The ground state's values with spin–orbit coupling are our DFT code's without it, plus the changes that VASP finds in r²SCAN, since our DFT code can't add it with our PAW files that hold 4f electrons in the core."], "caution": "Some of these results are doubtful; see the notes after them.", "values": {"sites": {"Pr": {"Vzz_1e21_V_per_m2": null}, "Sn": {"Vzz_1e21_V_per_m2": 6.2, "asymmetry": 0.0}, "O1": {"Vzz_1e21_V_per_m2": 0.0}, "O2": {"Vzz_1e21_V_per_m2": -5.55, "asymmetry": 0.81, "Vzz_axis": "along ⟨110⟩", "isotope": "17O", "quadrupole_coupling_size_MHz": 3.44, "highest_NQR_line_MHz": 0.937}}}, "structure": {"origin_choice": 2, "cell": {"a": 10.671}, "sites": [["Pr", "16c", 0, 0, 0], ["Sn", "16d", 0.5, 0.5, 0.5], ["O", "8a", 0.125, 0.125, 0.125], ["O", "48f", 0.4187, 0.125, 0.125]], "relaxed_in": "r²SCAN", "starting_structure": "a calculated one from the Materials Project"}, "ground_state": {"method": "r²SCAN", "program": "our DFT code", "energy_above_hull_meV_per_atom": 0, "magnetic_order_without_4f_moments": "none"}, "notes_on_the_results": {"notes": ["In 10²¹ V/m², Vzz comes out as −18.3 (asymmetry 0.00) at Pr. That isn't given as a value, since the 4f electrons are frozen as a round shell, which leaves out their own gradient.", "By Löwdin's projections, O2's p orbital along the axis of Vzz holds 1.79 electrons, and the two across it 1.64 each on average. These counts move charge from anions to cations, so they compare only between sites with like neighbours, and to about 0.03 electron. In our tests an imbalance of under 0.2 electron followed the gradient poorly.", "Where the asymmetry is near 1, Vzz's sign and axis say little."]}, "run_times": {"this_property": ["Our DFT code, r²SCAN single point with electric field gradients (22 atoms, 5×5×5 k-mesh): 11 s on 4 vCPUs (AMD EPYC).", "Our DFT code, r²SCAN single point (22 atoms, 5×5×5 k-mesh): 16 s on 4 vCPUs (AMD EPYC).", "Together these used 1.8 vCPU-minutes."]}}